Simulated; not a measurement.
{"formula": "K2PbHgF6", "space_group": "P4mm", "property": "Bader charges", "method": {"name": "r²SCAN, with Bader's analysis of the density", "program": "our DFT code", "known_error": "In our tests on over 100 crystals, our DFT code's and VASP's mean charges of an element differed by 0.01 e in the median, and by about 0.3 e at most, in perchlorates, where our DFT code's match a calculation with all the electrons."}, "notes": ["Sites are numbered by element in the order of the structure's list, and are given only where an element's atoms differ by 0.05 e or more.", "A Bader charge is not an oxidation state: in a salt it's usually smaller, and in an alloy it also counts how the atoms share the space.", "Our own script averages the atoms' charges, and gives any maximum of the density on a bond between two like atoms of a non-metal or metalloid to those atoms.", "The values leave out spin–orbit coupling.", "The remaining notes are on the crystal's structure and ground state.", "Without spin–orbit coupling, the gap in r²SCAN of a halide of Tl or Pb is typically about 10% too narrow."], "values": {"mean_charges_e": {"K": 0.91, "Pb": 1.58, "Hg": 1.3, "F": -0.78}, "charges_of_unlike_sites_e": {"F1": -0.82, "F2": -0.77, "F3": -0.78}, "mean_basin_volumes_Å3": {"K": 22.4, "Pb": 23.3, "Hg": 19.4, "F": 17.6}}, "structure": {"cell": {"a": 6.432, "c": 4.821}, "sites": [["K", "2c", 0.5, 0, 0], ["Pb", "1a", 0, 0, 0.4277], ["Hg", "1b", 0.5, 0.5, 0.3952], ["F", "1a", 0, 0, 0.9557], ["F", "1b", 0.5, 0.5, 0.8686], ["F", "4d", 0.2544, 0.2544, 0.3163]], "relaxed_in": "r²SCAN", "starting_structure": "a calculated one from the Alexandria database"}, "ground_state": {"method": "r²SCAN", "program": "our DFT code", "energy_above_hull_meV_per_atom": 75, "magnetic_order": "none"}, "notes_on_the_results": {"notes": ["The basins leave out 3% of the cell, where the density is under 0.001 electrons per bohr³."]}, "run_times": {"this_property": ["Our DFT code, r²SCAN single point with Bader charges (10 atoms, 180 k-points): 13 s on 4 vCPUs (Intel Xeon)."]}}